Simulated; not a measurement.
{"material": "amorphous Sm₀.₇Si₀.₃O₁.₆₅ on GaN", "family": "amorphous insulators on GaN and silicon carbide", "design": {"channel": "GaN", "host": "Sm", "guest": "Si", "share": 0.3, "nitrogen": 0}, "what": "one periodic stack of amorphous Sm₀.₇Si₀.₃O₁.₆₅ and GaN(0001), with two interfaces", "formula": "Ga120Sm28H18N120O75Si12", "method": "Quenched from the melt with the learned potential PET-MAD, and partly relaxed in r²SCAN (our DFT code) with the channel's inner planes held. The barriers use this stack's line-up, HSE06 edges for the channel, and dielectric-dependent PBE0 edges for the vibrating glass. The channel is two mirrored halves, whose backs are capped with hydrogen and face each other across a gap.", "check_against_measurements": {"summary": "Barriers for holes were compared with 18 photoemission values from three groups, mostly of simple oxides on GaN. A change of insulator within one group's values was 0.63 eV off, against 1.03 eV for predicting no change, but among the metal oxides alone it was hardly better than predicting no change. Barriers for electrons failed the same check (1.6 eV off, no better than no change), and oxynitrides, the interface's own dipole and the other properties are unchecked.", "properties": {"barrier for holes": {"bar": "missed, with an error in a change of 0.63 eV, where 0.5 was allowed and predicting no change gives 1.03", "least_change_taken_as_resolved": "0.65 eV"}}, "failed": {"barrier for electrons": "an error in a change of 1.63 eV, against a bar of 0.50 and 1.60 for predicting no change"}}, "known_limit": "Against 12 measured cases on GaN and SiC, ten of this method's conduction edges were within about 0.8 eV, as often high as low. MgO's was about 3 eV too low, and that of an oxide of Al and Ti 1.5 eV too high. So a change in the barrier for electrons between insulators was no better than predicting none. Where our DFT code holds a lanthanide's 4f shell in the core, it uses pslibrary's PAW files with an added f projector. That projector was set by agreement with VASP, so a repeat in VASP isn't wholly independent.", "caveats": ["The learned potential treated Sm as Y. DFT has Sm with its 4f shell in the core, so the edges leave out any 4f levels.", "By our own rule, a cell is partly crystallised if its cations' strongest Bragg peak is over half a perfect crystal's. Glassy ones have 0.15 to 0.4 of it, and some lie between.", "The hybrid's gaps of these glasses can miss those of real films by about 2 eV either way. Silica's is 9.9 eV against a measured 8.9 (Afanas'ev and Stesmans, 2000), and MgO's barriers on GaN are 2.3 eV for holes and 0.1 for electrons, against a measured 1.2 and 2.8 (Supardan and colleagues, 2019)."], "quench_ps": 13.8, "partly_crystallised": false, "strongest_bragg_peak_of_the_cations": 0.184, "barriers_ev": {"electrons": 1.345, "holes": 1.605}, "r2scan_gap_at_one_k_point_ev": 2.279, "largest_force_left_ev_angstrom": 0.085, "structure_from_learned_potential": {"lattice_angstrom": [[9.567, 5.524, 0.0], [-9.567, 5.524, 0.0], [0.0, 0.0, 45.746]], "sites_fractional": [["Ga", 0.003, 0.5004, 0.6147], ["Ga", 0.1679, 0.8322, 0.6108], ["Ga", 0.009, 0.0055, 0.6147], ["Ga", 0.1728, 0.3368, 0.612], ["Ga", 0.3453, 0.6744, 0.6143], ["Ga", 0.3351, 0.1694, 0.6082], ["Ga", 0.5048, 0.4941, 0.6163], ["Ga", 0.6751, 0.8384, 0.6164], ["Ga", 0.5014, 0.0057, 0.6122], ["Ga", 0.6717, 0.3337, 0.6111], ["Ga", 0.8416, 0.6758, 0.618], ["Ga", 0.8385, 0.1696, 0.6114], ["N", 0.1724, 0.666, 0.6], ["N", 0.335, 0.0001, 0.5972], ["N", 0.1685, 0.1697, 0.5975], ["N", 0.3453, 0.5061, 0.6003], ["N", 0.51, 0.8413, 0.6004], ["N", 0.5054, 0.3362, 0.5984], ["N", 0.6688, 0.6663, 0.6028], ["N", 0.8388, 0.0001, 0.5998], ["N", 0.6691, 0.1668, 0.598], ["N", 0.8387, 0.5073, 0.6009], ["N", 0.002, 0.8359, 0.5995], ["N", 0.0058, 0.3378, 0.5986], ["Ga", 0.1674, 0.6657, 0.5569], ["Ga", 0.3336, 0.9993, 0.5553], ["Ga", 0.1653, 0.1664, 0.5557], ["Ga", 0.3358, 0.5012, 0.5572], ["Ga", 0.5019, 0.8343, 0.5572], ["Ga", 0.5012, 0.3352, 0.5559], ["Ga", 0.667, 0.6665, 0.5585], ["Ga", 0.8338, 0.9992, 0.5572], ["Ga", 0.6667, 0.1662, 0.5559], ["Ga", 0.8352, 0.5026, 0.5575], ["Ga", 0.9991, 0.8335, 0.557], ["Ga", 0.0009, 0.3343, 0.5564], ["N", 0.0, 0.5, 0.5426], ["N", 0.1667, 0.8333, 0.5426], ["N", 0.0, 0.0, 0.5426], ["N", 0.1667, 0.3333, 0.5426], ["N", 0.3333, 0.6667, 0.5426], ["N", 0.3333, 0.1667, 0.5426], ["N", 0.5, 0.5, 0.5426], ["N", 0.6667, 0.8333, 0.5426], ["N", 0.5, 0.0, 0.5426], ["N", 0.6667, 0.3333, 0.5426], ["N", 0.8333, 0.6667, 0.5426], ["N", 0.8333, 0.1667, 0.5426], ["Ga", 0.0, 0.5, 0.4998], ["Ga", 0.1667, 0.8333, 0.4998], ["Ga", 0.0, 0.0, 0.4998], ["Ga", 0.1667, 0.3333, 0.4998], ["Ga", 0.3333, 0.6667, 0.4998], ["Ga", 0.3333, 0.1667, 0.4998], ["Ga", 0.5, 0.5, 0.4998], ["Ga", 0.6667, 0.8333, 0.4998], ["Ga", 0.5, 0.0, 0.4998], ["Ga", 0.6667, 0.3333, 0.4998], ["Ga", 0.8333, 0.6667, 0.4998], ["Ga", 0.8333, 0.1667, 0.4998], ["N", 0.1667, 0.6667, 0.4858], ["N", 0.3333, 1.0, 0.4858], ["N", 0.1667, 0.1667, 0.4858], ["N", 0.3333, 0.5, 0.4858], ["N", 0.5, 0.8333, 0.4858], ["N", 0.5, 0.3333, 0.4858], ["N", 0.6667, 0.6667, 0.4858], ["N", 0.8333, 1.0, 0.4858], ["N", 0.6667, 0.1667, 0.4858], ["N", 0.8333, 0.5, 0.4858], ["N", 0.0, 0.8333, 0.4858], ["N", 1.0, 0.3333, 0.4858], ["Ga", 0.1667, 0.6667, 0.443], ["Ga", 0.3333, 1.0, 0.443], ["Ga", 0.1667, 0.1667, 0.443], ["Ga", 0.3333, 0.5, 0.443], ["Ga", 0.5, 0.8333, 0.443], ["Ga", 0.5, 0.3333, 0.443], ["Ga", 0.6667, 0.6667, 0.443], ["Ga", 0.8333, 1.0, 0.443], ["Ga", 0.6667, 0.1667, 0.443], ["Ga", 0.8333, 0.5, 0.443], ["Ga", 0.0, 0.8333, 0.443], ["Ga", 1.0, 0.3333, 0.443], ["N", 0.0, 0.5, 0.429], ["N", 0.1667, 0.8333, 0.429], ["N", 0.0, 0.0, 0.429], ["N", 0.1667, 0.3333, 0.429], ["N", 0.3333, 0.6667, 0.429], ["N", 0.3333, 0.1667, 0.429], ["N", 0.5, 0.5, 0.429], ["N", 0.6667, 0.8333, 0.429], ["N", 0.5, 0.0, 0.429], ["N", 0.6667, 0.3333, 0.429], ["N", 0.8333, 0.6667, 0.429], ["N", 0.8333, 0.1667, 0.429], ["Ga", 0.0, 0.5, 0.3862], ["Ga", 0.1667, 0.8333, 0.3862], ["Ga", 0.0, 0.0, 0.3862], ["Ga", 0.1667, 0.3333, 0.3862], ["Ga", 0.3333, 0.6667, 0.3862], ["Ga", 0.3333, 0.1667, 0.3862], ["Ga", 0.5, 0.5, 0.3862], ["Ga", 0.6667, 0.8333, 0.3862], ["Ga", 0.5, 0.0, 0.3862], ["Ga", 0.6667, 0.3333, 0.3862], ["Ga", 0.8333, 0.6667, 0.3862], ["Ga", 0.8333, 0.1667, 0.3862], ["N", 0.1667, 0.6667, 0.3722], ["N", 0.3333, 1.0, 0.3722], ["N", 0.1667, 0.1667, 0.3722], ["N", 0.3333, 0.5, 0.3722], ["N", 0.5, 0.8333, 0.3722], ["N", 0.5, 0.3333, 0.3722], ["N", 0.6667, 0.6667, 0.3722], ["N", 0.8333, 1.0, 0.3722], ["N", 0.6667, 0.1667, 0.3722], ["N", 0.8333, 0.5, 0.3722], ["N", 0.0, 0.8333, 0.3722], ["N", 1.0, 0.3333, 0.3722], ["H", 0.3333, 1.0, 0.3499], ["H", 0.1667, 0.1667, 0.3499], ["H", 0.3333, 0.5, 0.3499], ["H", 0.5, 0.8333, 0.3499], ["H", 0.6667, 0.6667, 0.3499], ["H", 0.6667, 0.1667, 0.3499], ["H", 0.8333, 0.5, 0.3499], ["H", 0.0, 0.8333, 0.3499], ["H", 1.0, 0.3333, 0.3499], ["Ga", 0.9931, 0.5001, 0.004], ["Ga", 0.1622, 0.8291, 0.9991], ["Ga", 0.0015, 0.998, 0.999], ["Ga", 0.1726, 0.3285, 0.9984], ["Ga", 0.3192, 0.6554, 0.0005], ["Ga", 0.3322, 0.158, 1.0], ["Ga", 0.5, 0.5022, 0.0009], ["Ga", 0.669, 0.8369, 0.9993], ["Ga", 0.4984, 0.9949, 0.9949], ["Ga", 0.6621, 0.3302, 0.9997], ["Ga", 0.8304, 0.6655, 0.005], ["Ga", 0.8404, 0.1723, 0.9975], ["N", 0.1609, 0.6645, 0.0153], ["N", 0.3352, 0.9939, 0.0134], ["N", 0.1677, 0.1628, 0.0137], ["N", 0.3307, 0.4953, 0.0147], ["N", 0.4945, 0.8274, 0.0118], ["N", 0.4975, 0.3314, 0.0135], ["N", 0.6642, 0.6698, 0.015], ["N", 0.8356, 0.0035, 0.013], ["N", 0.6665, 0.164, 0.0114], ["N", 0.8247, 0.4941, 0.0164], ["N", 0.9986, 0.8328, 0.0151], ["N", 0.0058, 0.3356, 0.0131], ["Ga", 0.1667, 0.6675, 0.0574], ["Ga", 0.3344, 0.9989, 0.0559], ["Ga", 0.167, 0.1663, 0.0563], ["Ga", 0.3325, 0.4991, 0.0568], ["Ga", 0.4992, 0.8332, 0.0554], ["Ga", 0.4997, 0.3329, 0.0564], ["Ga", 0.6655, 0.6675, 0.0573], ["Ga", 0.834, 0.0006, 0.056], ["Ga", 0.6663, 0.1655, 0.0553], ["Ga", 0.8317, 0.4985, 0.0582], ["Ga", 0.0013, 0.8347, 0.0571], ["Ga", 0.0011, 0.3326, 0.0563], ["N", 0.0, 0.5, 0.0708], ["N", 0.1667, 0.8333, 0.0708], ["N", 0.0, 0.0, 0.0708], ["N", 0.1667, 0.3333, 0.0708], ["N", 0.3333, 0.6667, 0.0708], ["N", 0.3333, 0.1667, 0.0708], ["N", 0.5, 0.5, 0.0708], ["N", 0.6667, 0.8333, 0.0708], ["N", 0.5, 0.0, 0.0708], ["N", 0.6667, 0.3333, 0.0708], ["N", 0.8333, 0.6667, 0.0708], ["N", 0.8333, 0.1667, 0.0708], ["Ga", 0.0, 0.5, 0.1135], ["Ga", 0.1667, 0.8333, 0.1135], ["Ga", 0.0, 0.0, 0.1135], ["Ga", 0.1667, 0.3333, 0.1135], ["Ga", 0.3333, 0.6667, 0.1135], ["Ga", 0.3333, 0.1667, 0.1135], ["Ga", 0.5, 0.5, 0.1135], ["Ga", 0.6667, 0.8333, 0.1135], ["Ga", 0.5, 0.0, 0.1135], ["Ga", 0.6667, 0.3333, 0.1135], ["Ga", 0.8333, 0.6667, 0.1135], ["Ga", 0.8333, 0.1667, 0.1135], ["N", 0.1667, 0.6667, 0.1275], ["N", 0.3333, 1.0, 0.1275], ["N", 0.1667, 0.1667, 0.1275], ["N", 0.3333, 0.5, 0.1275], ["N", 0.5, 0.8333, 0.1275], ["N", 0.5, 0.3333, 0.1275], ["N", 0.6667, 0.6667, 0.1275], ["N", 0.8333, 1.0, 0.1275], ["N", 0.6667, 0.1667, 0.1275], ["N", 0.8333, 0.5, 0.1275], ["N", 0.0, 0.8333, 0.1275], ["N", 1.0, 0.3333, 0.1275], ["Ga", 0.1667, 0.6667, 0.1703], ["Ga", 0.3333, 1.0, 0.1703], ["Ga", 0.1667, 0.1667, 0.1703], ["Ga", 0.3333, 0.5, 0.1703], ["Ga", 0.5, 0.8333, 0.1703], ["Ga", 0.5, 0.3333, 0.1703], ["Ga", 0.6667, 0.6667, 0.1703], ["Ga", 0.8333, 1.0, 0.1703], ["Ga", 0.6667, 0.1667, 0.1703], ["Ga", 0.8333, 0.5, 0.1703], ["Ga", 0.0, 0.8333, 0.1703], ["Ga", 1.0, 0.3333, 0.1703], ["N", 0.0, 0.5, 0.1843], ["N", 0.1667, 0.8333, 0.1843], ["N", 0.0, 0.0, 0.1843], ["N", 0.1667, 0.3333, 0.1843], ["N", 0.3333, 0.6667, 0.1843], ["N", 0.3333, 0.1667, 0.1843], ["N", 0.5, 0.5, 0.1843], ["N", 0.6667, 0.8333, 0.1843], ["N", 0.5, 0.0, 0.1843], ["N", 0.6667, 0.3333, 0.1843], ["N", 0.8333, 0.6667, 0.1843], ["N", 0.8333, 0.1667, 0.1843], ["Ga", 0.0, 0.5, 0.2271], ["Ga", 0.1667, 0.8333, 0.2271], ["Ga", 0.0, 0.0, 0.2271], ["Ga", 0.1667, 0.3333, 0.2271], ["Ga", 0.3333, 0.6667, 0.2271], ["Ga", 0.3333, 0.1667, 0.2271], ["Ga", 0.5, 0.5, 0.2271], ["Ga", 0.6667, 0.8333, 0.2271], ["Ga", 0.5, 0.0, 0.2271], ["Ga", 0.6667, 0.3333, 0.2271], ["Ga", 0.8333, 0.6667, 0.2271], ["Ga", 0.8333, 0.1667, 0.2271], ["N", 0.1667, 0.6667, 0.2411], ["N", 0.3333, 1.0, 0.2411], ["N", 0.1667, 0.1667, 0.2411], ["N", 0.3333, 0.5, 0.2411], ["N", 0.5, 0.8333, 0.2411], ["N", 0.5, 0.3333, 0.2411], ["N", 0.6667, 0.6667, 0.2411], ["N", 0.8333, 1.0, 0.2411], ["N", 0.6667, 0.1667, 0.2411], ["N", 0.8333, 0.5, 0.2411], ["N", 0.0, 0.8333, 0.2411], ["N", 1.0, 0.3333, 0.2411], ["H", 0.3333, 1.0, 0.2634], ["H", 0.1667, 0.1667, 0.2634], ["H", 0.3333, 0.5, 0.2634], ["H", 0.5, 0.8333, 0.2634], ["H", 0.6667, 0.6667, 0.2634], ["H", 0.6667, 0.1667, 0.2634], ["H", 0.8333, 0.5, 0.2634], ["H", 0.0, 0.8333, 0.2634], ["H", 1.0, 0.3333, 0.2634], ["Si", 0.5895, 0.354, 0.6754], ["Sm", 0.0943, 0.4078, 0.7431], ["Sm", 0.2077, 0.3385, 0.8056], ["O", 0.248, 0.0159, 0.6927], ["Si", 0.8197, 0.5074, 0.9495], ["O", 0.6608, 0.3032, 0.6507], ["Sm", 0.8953, 0.4033, 0.8117], ["Sm", 0.4058, 0.2067, 0.8605], ["Si", 0.381, 0.4163, 0.7344], ["O", 0.6186, 0.9485, 0.8834], ["O", 0.148, 0.818, 0.9602], ["O", 0.2228, 0.1167, 0.8298], ["O", 0.2065, 0.3512, 0.6511], ["O", 0.5283, 0.1698, 0.8269], ["O", 0.3673, 0.5915, 0.8187], ["O", 0.6711, 0.6906, 0.907], ["Sm", 0.8679, 0.046, 0.6806], ["O", 0.1071, 0.5283, 0.8916], ["O", 0.3039, 0.4628, 0.7102], ["O", 0.674, 0.8483, 0.9583], ["O", 0.0813, 0.8487, 0.9037], ["O", 0.5318, 0.4542, 0.6595], ["O", 0.3321, 0.1549, 0.6483], ["O", 0.0114, 0.0155, 0.7119], ["Sm", 0.2401, 0.7025, 0.8078], ["O", 0.1401, 0.382, 0.8511], ["Sm", 0.7211, 0.1416, 0.7479], ["O", 0.3283, 0.731, 0.7627], ["Sm", 0.3133, 0.5927, 0.8702], ["O", 0.1622, 0.6173, 0.7171], ["O", 0.7924, 0.1775, 0.7966], ["O", 0.5094, 0.2308, 0.6989], ["O", 0.1724, 0.3114, 0.9571], ["Sm", 0.7606, 0.5083, 0.7414], ["Sm", 0.8402, 0.3244, 0.6828], ["O", 0.8773, 0.9767, 0.9073], ["Sm", 0.4741, 0.6824, 0.9396], ["O", 0.4177, 0.0207, 0.8857], ["Sm", 0.0254, 0.8315, 0.6915], ["O", 0.4076, 0.5162, 0.903], ["O", 0.2747, 0.6072, 0.9612], ["Si", 0.4994, 0.5625, 0.823], ["O", 0.8542, 0.3608, 0.7367], ["Si", 0.4883, 0.0568, 0.8021], ["O", 0.3687, 0.6922, 0.6546], ["O", 0.425, 0.3961, 0.8271], ["O", 0.0991, 0.4742, 0.7916], ["Si", 0.3152, 0.0097, 0.6615], ["O", 0.008, 0.9893, 0.9591], ["O", 0.3096, 0.9489, 0.8033], ["Si", 0.4511, 0.8958, 0.88], ["Si", 0.7282, 0.0103, 0.8021], ["Si", 0.2562, 0.7661, 0.7343], ["O", 0.5557, 0.9515, 0.8052], ["Sm", 0.0918, 0.1424, 0.9237], ["O", 0.3652, 0.7989, 0.8512], ["Sm", 0.6739, 0.6564, 0.6882], ["O", 0.5523, 0.5119, 0.7344], ["O", 0.6873, 0.8499, 0.6578], ["O", 0.869, 0.1988, 0.9574], ["O", 0.555, 0.6311, 0.8568], ["O", 0.8455, 0.7161, 0.7227], ["Si", 0.1999, 0.0154, 0.8025], ["O", 0.7077, 0.0796, 0.7036], ["Sm", 0.1961, 0.5152, 0.6759], ["Sm", 0.5222, 0.8758, 0.6833], ["O", 0.8551, 0.5571, 0.9162], ["Sm", 0.4574, 0.3354, 0.9351], ["O", 0.5608, 0.4113, 0.8873], ["Sm", 0.9991, 0.0143, 0.7584], ["O", 0.8041, 0.5115, 0.7883], ["O", 0.6244, 0.6501, 0.8001], ["O", 0.8151, 0.6382, 0.965], ["Sm", 0.2912, 0.9618, 0.9304], ["O", 0.8567, 0.7146, 0.6578], ["O", 0.8491, 0.7244, 0.8582], ["O", 0.0511, 0.2193, 0.7692], ["O", 0.3352, 0.4589, 0.7652], ["O", 0.3461, 0.1482, 0.96], ["O", 0.291, 0.1811, 0.904], ["O", 0.4927, 0.5125, 0.9609], ["O", 0.0189, 0.2892, 0.6998], ["Sm", 0.9002, 0.8048, 0.9316], ["O", 0.3826, 0.7698, 0.9051], ["Sm", 0.9924, 0.6605, 0.8783], ["O", 0.0356, 0.8965, 0.7973], ["Sm", 0.864, 0.7015, 0.8129], ["O", 0.1813, 0.86, 0.651], ["O", 0.7973, 0.961, 0.8262], ["Sm", 0.081, 0.4322, 0.9403], ["O", 0.4552, 0.0009, 0.6535], ["O", 0.9471, 0.4908, 0.9635], ["O", 0.5091, 0.9893, 0.9539], ["O", 0.0047, 0.4905, 0.655], ["O", 0.5843, 0.764, 0.7149], ["Si", 0.5612, 0.556, 0.8884], ["Sm", 0.7159, 0.0324, 0.9317], ["O", 0.7293, 0.4686, 0.6934], ["Sm", 0.2028, 0.2067, 0.6834], ["O", 0.0339, 0.6447, 0.8291], ["Sm", 0.3577, 0.0804, 0.7346], ["O", 0.0292, 0.0299, 0.6547], ["O", 0.0069, 0.2721, 0.9022], ["O", 0.2314, 0.1014, 0.7722], ["O", 0.525, 0.1157, 0.7681], ["O", 0.1633, 0.8399, 0.7401], ["O", 0.7393, 0.9494, 0.769], ["O", 0.6705, 0.3659, 0.9573], ["Si", 0.0219, 0.3706, 0.8746], ["O", 0.3139, 0.2538, 0.7271], ["Sm", 0.5307, 0.7097, 0.7589], ["Sm", 0.7631, 0.866, 0.8692], ["O", 0.8352, 0.1748, 0.6507], ["O", 0.3924, 0.8898, 0.7172], ["O", 0.8888, 0.3608, 0.8589]]}, "structure_after_r2scan": {"lattice_angstrom": [[9.567, 5.524, 0.0], [-9.567, 5.524, 0.0], [0.0, 0.0, 45.746]], "sites_fractional": [["Ga", 0.0, 0.5001, 0.6137], ["Ga", 0.1659, 0.8305, 0.6091], ["Ga", 0.0077, 0.0047, 0.6137], ["Ga", 0.1711, 0.3354, 0.6119], ["Ga", 0.3441, 0.6747, 0.6138], ["Ga", 0.3332, 0.1673, 0.6066], ["Ga", 0.5024, 0.4966, 0.6147], ["Ga", 0.6738, 0.8394, 0.6158], ["Ga", 0.5012, 0.005, 0.6108], ["Ga", 0.6676, 0.3331, 0.6108], ["Ga", 0.8395, 0.6744, 0.617], ["Ga", 0.8372, 0.1706, 0.611], ["N", 0.171, 0.6647, 0.5992], ["N", 0.3342, 0.9987, 0.5962], ["N", 0.1676, 0.1699, 0.597], ["N", 0.3419, 0.5056, 0.5998], ["N", 0.5089, 0.8407, 0.5997], ["N", 0.5026, 0.3362, 0.5978], ["N", 0.6682, 0.668, 0.602], ["N", 0.8379, 0.0012, 0.5995], ["N", 0.668, 0.168, 0.5977], ["N", 0.8349, 0.5053, 0.6003], ["N", 0.0004, 0.8349, 0.5988], ["N", 0.0052, 0.3378, 0.5984], ["Ga", 0.1673, 0.6652, 0.5566], ["Ga", 0.3336, 0.9992, 0.5547], ["Ga", 0.1649, 0.1667, 0.5554], ["Ga", 0.335, 0.5009, 0.5571], ["Ga", 0.5017, 0.834, 0.5569], ["Ga", 0.5012, 0.3353, 0.5556], ["Ga", 0.6672, 0.6671, 0.5581], ["Ga", 0.8336, 0.9994, 0.557], ["Ga", 0.6668, 0.1666, 0.5557], ["Ga", 0.8345, 0.5023, 0.5572], ["Ga", 0.9987, 0.8334, 0.5566], ["Ga", 0.001, 0.3344, 0.5563], ["N", 0.0, 0.5, 0.5426], ["N", 0.1667, 0.8333, 0.5426], ["N", 0.0, 0.0, 0.5426], ["N", 0.1667, 0.3333, 0.5426], ["N", 0.3333, 0.6667, 0.5426], ["N", 0.3333, 0.1667, 0.5426], ["N", 0.5, 0.5, 0.5426], ["N", 0.6667, 0.8333, 0.5426], ["N", 0.5, 0.0, 0.5426], ["N", 0.6667, 0.3333, 0.5426], ["N", 0.8333, 0.6667, 0.5426], ["N", 0.8333, 0.1667, 0.5426], ["Ga", 0.0, 0.5, 0.4998], ["Ga", 0.1667, 0.8333, 0.4998], ["Ga", 0.0, 0.0, 0.4998], ["Ga", 0.1667, 0.3333, 0.4998], ["Ga", 0.3333, 0.6667, 0.4998], ["Ga", 0.3333, 0.1667, 0.4998], ["Ga", 0.5, 0.5, 0.4998], ["Ga", 0.6667, 0.8333, 0.4998], ["Ga", 0.5, 0.0, 0.4998], ["Ga", 0.6667, 0.3333, 0.4998], ["Ga", 0.8333, 0.6667, 0.4998], ["Ga", 0.8333, 0.1667, 0.4998], ["N", 0.1667, 0.6667, 0.4858], ["N", 0.3333, 1.0, 0.4858], ["N", 0.1667, 0.1667, 0.4858], ["N", 0.3333, 0.5, 0.4858], ["N", 0.5, 0.8333, 0.4858], ["N", 0.5, 0.3333, 0.4858], ["N", 0.6667, 0.6667, 0.4858], ["N", 0.8333, 1.0, 0.4858], ["N", 0.6667, 0.1667, 0.4858], ["N", 0.8333, 0.5, 0.4858], ["N", 0.0, 0.8333, 0.4858], ["N", 1.0, 0.3333, 0.4858], ["Ga", 0.1667, 0.6667, 0.443], ["Ga", 0.3333, 1.0, 0.443], ["Ga", 0.1667, 0.1667, 0.443], ["Ga", 0.3333, 0.5, 0.443], ["Ga", 0.5, 0.8333, 0.443], ["Ga", 0.5, 0.3333, 0.443], ["Ga", 0.6667, 0.6667, 0.443], ["Ga", 0.8333, 1.0, 0.443], ["Ga", 0.6667, 0.1667, 0.443], ["Ga", 0.8333, 0.5, 0.443], ["Ga", 0.0, 0.8333, 0.443], ["Ga", 1.0, 0.3333, 0.443], ["N", 0.0, 0.5, 0.429], ["N", 0.1667, 0.8333, 0.429], ["N", 0.0, 0.0, 0.429], ["N", 0.1667, 0.3333, 0.429], ["N", 0.3333, 0.6667, 0.429], ["N", 0.3333, 0.1667, 0.429], ["N", 0.5, 0.5, 0.429], ["N", 0.6667, 0.8333, 0.429], ["N", 0.5, 0.0, 0.429], ["N", 0.6667, 0.3333, 0.429], ["N", 0.8333, 0.6667, 0.429], ["N", 0.8333, 0.1667, 0.429], ["Ga", 0.0, 0.5, 0.3862], ["Ga", 0.1667, 0.8333, 0.3862], ["Ga", 0.0, 0.0, 0.3862], ["Ga", 0.1667, 0.3333, 0.3862], ["Ga", 0.3333, 0.6667, 0.3862], ["Ga", 0.3333, 0.1667, 0.3862], ["Ga", 0.5, 0.5, 0.3862], ["Ga", 0.6667, 0.8333, 0.3862], ["Ga", 0.5, 0.0, 0.3862], ["Ga", 0.6667, 0.3333, 0.3862], ["Ga", 0.8333, 0.6667, 0.3862], ["Ga", 0.8333, 0.1667, 0.3862], ["N", 0.1667, 0.6667, 0.3722], ["N", 0.3333, 1.0, 0.3722], ["N", 0.1667, 0.1667, 0.3722], ["N", 0.3333, 0.5, 0.3722], ["N", 0.5, 0.8333, 0.3722], ["N", 0.5, 0.3333, 0.3722], ["N", 0.6667, 0.6667, 0.3722], ["N", 0.8333, 1.0, 0.3722], ["N", 0.6667, 0.1667, 0.3722], ["N", 0.8333, 0.5, 0.3722], ["N", 0.0, 0.8333, 0.3722], ["N", 1.0, 0.3333, 0.3722], ["H", 0.3333, 1.0, 0.3499], ["H", 0.1667, 0.1667, 0.3499], ["H", 0.3333, 0.5, 0.3499], ["H", 0.5, 0.8333, 0.3499], ["H", 0.6667, 0.6667, 0.3499], ["H", 0.6667, 0.1667, 0.3499], ["H", 0.8333, 0.5, 0.3499], ["H", 0.0, 0.8333, 0.3499], ["H", 1.0, 0.3333, 0.3499], ["Ga", 0.992, 0.5014, 0.0043], ["Ga", 0.1599, 0.8279, 0.9999], ["Ga", 0.9984, 0.9976, 0.0003], ["Ga", 0.1745, 0.3272, 0.9987], ["Ga", 0.3165, 0.6534, 0.0018], ["Ga", 0.3308, 0.1583, 0.0011], ["Ga", 0.5009, 0.5104, 0.0011], ["Ga", 0.6694, 0.8384, 0.9996], ["Ga", 0.4949, 0.9913, 0.9959], ["Ga", 0.6595, 0.3302, 0.0001], ["Ga", 0.8298, 0.6648, 0.007], ["Ga", 0.8395, 0.173, 0.9997], ["N", 0.1591, 0.6642, 0.0161], ["N", 0.3339, 0.9935, 0.0138], ["N", 0.166, 0.1615, 0.0145], ["N", 0.3293, 0.4944, 0.0154], ["N", 0.4934, 0.8255, 0.0122], ["N", 0.4964, 0.3352, 0.0132], ["N", 0.6654, 0.6732, 0.0159], ["N", 0.8338, 0.0043, 0.0142], ["N", 0.6631, 0.163, 0.0117], ["N", 0.8231, 0.4919, 0.0172], ["N", 0.998, 0.8331, 0.0158], ["N", 0.0081, 0.3381, 0.0133], ["Ga", 0.1663, 0.6673, 0.0577], ["Ga", 0.3341, 0.9987, 0.0562], ["Ga", 0.1666, 0.1663, 0.0567], ["Ga", 0.3322, 0.4987, 0.0572], ["Ga", 0.4992, 0.8328, 0.0556], ["Ga", 0.4996, 0.3339, 0.0563], ["Ga", 0.6652, 0.6679, 0.0578], ["Ga", 0.8335, 0.0003, 0.0565], ["Ga", 0.6655, 0.1654, 0.0556], ["Ga", 0.8317, 0.498, 0.0587], ["Ga", 0.0015, 0.8349, 0.0576], ["Ga", 0.0021, 0.3335, 0.0564], ["N", 0.0, 0.5, 0.0708], ["N", 0.1667, 0.8333, 0.0708], ["N", 0.0, 0.0, 0.0708], ["N", 0.1667, 0.3333, 0.0708], ["N", 0.3333, 0.6667, 0.0708], ["N", 0.3333, 0.1667, 0.0708], ["N", 0.5, 0.5, 0.0708], ["N", 0.6667, 0.8333, 0.0708], ["N", 0.5, 0.0, 0.0708], ["N", 0.6667, 0.3333, 0.0708], ["N", 0.8333, 0.6667, 0.0708], ["N", 0.8333, 0.1667, 0.0708], ["Ga", 0.0, 0.5, 0.1135], ["Ga", 0.1667, 0.8333, 0.1135], ["Ga", 0.0, 0.0, 0.1135], ["Ga", 0.1667, 0.3333, 0.1135], ["Ga", 0.3333, 0.6667, 0.1135], ["Ga", 0.3333, 0.1667, 0.1135], ["Ga", 0.5, 0.5, 0.1135], ["Ga", 0.6667, 0.8333, 0.1135], ["Ga", 0.5, 0.0, 0.1135], ["Ga", 0.6667, 0.3333, 0.1135], ["Ga", 0.8333, 0.6667, 0.1135], ["Ga", 0.8333, 0.1667, 0.1135], ["N", 0.1667, 0.6667, 0.1275], ["N", 0.3333, 1.0, 0.1275], ["N", 0.1667, 0.1667, 0.1275], ["N", 0.3333, 0.5, 0.1275], ["N", 0.5, 0.8333, 0.1275], ["N", 0.5, 0.3333, 0.1275], ["N", 0.6667, 0.6667, 0.1275], ["N", 0.8333, 1.0, 0.1275], ["N", 0.6667, 0.1667, 0.1275], ["N", 0.8333, 0.5, 0.1275], ["N", 0.0, 0.8333, 0.1275], ["N", 1.0, 0.3333, 0.1275], ["Ga", 0.1667, 0.6667, 0.1703], ["Ga", 0.3333, 1.0, 0.1703], ["Ga", 0.1667, 0.1667, 0.1703], ["Ga", 0.3333, 0.5, 0.1703], ["Ga", 0.5, 0.8333, 0.1703], ["Ga", 0.5, 0.3333, 0.1703], ["Ga", 0.6667, 0.6667, 0.1703], ["Ga", 0.8333, 1.0, 0.1703], ["Ga", 0.6667, 0.1667, 0.1703], ["Ga", 0.8333, 0.5, 0.1703], ["Ga", 0.0, 0.8333, 0.1703], ["Ga", 1.0, 0.3333, 0.1703], ["N", 0.0, 0.5, 0.1843], ["N", 0.1667, 0.8333, 0.1843], ["N", 0.0, 0.0, 0.1843], ["N", 0.1667, 0.3333, 0.1843], ["N", 0.3333, 0.6667, 0.1843], ["N", 0.3333, 0.1667, 0.1843], ["N", 0.5, 0.5, 0.1843], ["N", 0.6667, 0.8333, 0.1843], ["N", 0.5, 0.0, 0.1843], ["N", 0.6667, 0.3333, 0.1843], ["N", 0.8333, 0.6667, 0.1843], ["N", 0.8333, 0.1667, 0.1843], ["Ga", 0.0, 0.5, 0.2271], ["Ga", 0.1667, 0.8333, 0.2271], ["Ga", 0.0, 0.0, 0.2271], ["Ga", 0.1667, 0.3333, 0.2271], ["Ga", 0.3333, 0.6667, 0.2271], ["Ga", 0.3333, 0.1667, 0.2271], ["Ga", 0.5, 0.5, 0.2271], ["Ga", 0.6667, 0.8333, 0.2271], ["Ga", 0.5, 0.0, 0.2271], ["Ga", 0.6667, 0.3333, 0.2271], ["Ga", 0.8333, 0.6667, 0.2271], ["Ga", 0.8333, 0.1667, 0.2271], ["N", 0.1667, 0.6667, 0.2411], ["N", 0.3333, 1.0, 0.2411], ["N", 0.1667, 0.1667, 0.2411], ["N", 0.3333, 0.5, 0.2411], ["N", 0.5, 0.8333, 0.2411], ["N", 0.5, 0.3333, 0.2411], ["N", 0.6667, 0.6667, 0.2411], ["N", 0.8333, 1.0, 0.2411], ["N", 0.6667, 0.1667, 0.2411], ["N", 0.8333, 0.5, 0.2411], ["N", 0.0, 0.8333, 0.2411], ["N", 1.0, 0.3333, 0.2411], ["H", 0.3333, 1.0, 0.2634], ["H", 0.1667, 0.1667, 0.2634], ["H", 0.3333, 0.5, 0.2634], ["H", 0.5, 0.8333, 0.2634], ["H", 0.6667, 0.6667, 0.2634], ["H", 0.6667, 0.1667, 0.2634], ["H", 0.8333, 0.5, 0.2634], ["H", 0.0, 0.8333, 0.2634], ["H", 1.0, 0.3333, 0.2634], ["Si", 0.5716, 0.3622, 0.6735], ["Sm", 0.0869, 0.4292, 0.7449], ["Sm", 0.1582, 0.3085, 0.8062], ["O", 0.2638, 0.9973, 0.6926], ["Si", 0.8116, 0.506, 0.9507], ["O", 0.6438, 0.3056, 0.6505], ["Sm", 0.8386, 0.3724, 0.8176], ["Sm", 0.4031, 0.2075, 0.8605], ["Si", 0.3598, 0.4185, 0.738], ["O", 0.5676, 0.9092, 0.8867], ["O", 0.1409, 0.8067, 0.9614], ["O", 0.2043, 0.0871, 0.8335], ["O", 0.1989, 0.3455, 0.6513], ["O", 0.5451, 0.1705, 0.8259], ["O", 0.3223, 0.573, 0.8199], ["O", 0.637, 0.6879, 0.9068], ["Sm", 0.8739, 0.0555, 0.6803], ["O", 0.0635, 0.5033, 0.8932], ["O", 0.3035, 0.4952, 0.7154], ["O", 0.6837, 0.8591, 0.9587], ["O", 0.0607, 0.8822, 0.9074], ["O", 0.5217, 0.4642, 0.6567], ["O", 0.324, 0.1416, 0.6462], ["O", 0.0267, 0.0133, 0.7097], ["Sm", 0.1903, 0.6862, 0.8086], ["O", 0.091, 0.3545, 0.8529], ["Sm", 0.7616, 0.1537, 0.7491], ["O", 0.2542, 0.6794, 0.7611], ["Sm", 0.2713, 0.5728, 0.8701], ["O", 0.1347, 0.6524, 0.7102], ["O", 0.7857, 0.1498, 0.8018], ["O", 0.4625, 0.2479, 0.6955], ["O", 0.1866, 0.3073, 0.9574], ["Sm", 0.7398, 0.5087, 0.7449], ["Sm", 0.8277, 0.3323, 0.6831], ["O", 0.8473, 0.974, 0.9073], ["Sm", 0.4645, 0.7137, 0.939], ["O", 0.4021, 0.0197, 0.8843], ["Sm", 0.0302, 0.81, 0.6914], ["O", 0.3785, 0.5126, 0.904], ["O", 0.2666, 0.606, 0.9631], ["Si", 0.4576, 0.5485, 0.8223], ["O", 0.8489, 0.379, 0.7375], ["Si", 0.4954, 0.0547, 0.801], ["O", 0.3702, 0.6932, 0.6538], ["O", 0.3886, 0.3826, 0.8272], ["O", 0.0509, 0.4459, 0.7948], ["Si", 0.3153, 0.0013, 0.6595], ["O", 0.9943, 0.9851, 0.9608], ["O", 0.3171, 0.9585, 0.8006], ["Si", 0.4094, 0.88, 0.8801], ["Si", 0.7156, 0.9821, 0.8011], ["Si", 0.2346, 0.7685, 0.7345], ["O", 0.5432, 0.9309, 0.8038], ["Sm", 0.0793, 0.12, 0.9218], ["O", 0.3277, 0.7892, 0.8508], ["Sm", 0.6718, 0.6647, 0.6874], ["O", 0.5299, 0.5135, 0.7384], ["O", 0.6858, 0.8538, 0.6569], ["O", 0.8736, 0.2067, 0.9603], ["O", 0.5216, 0.6189, 0.8561], ["O", 0.8445, 0.7232, 0.7253], ["Si", 0.1924, 0.0053, 0.8039], ["O", 0.7017, 0.0901, 0.7034], ["Sm", 0.1872, 0.5154, 0.6754], ["Sm", 0.5185, 0.8817, 0.6847], ["O", 0.8391, 0.5624, 0.9178], ["Sm", 0.4367, 0.3456, 0.9375], ["O", 0.5441, 0.4164, 0.8879], ["Sm", 0.9829, 0.9843, 0.7558], ["O", 0.7664, 0.5015, 0.7929], ["O", 0.5812, 0.6397, 0.7997], ["O", 0.8033, 0.6305, 0.9678], ["Sm", 0.2808, 0.9609, 0.9314], ["O", 0.8552, 0.708, 0.6568], ["O", 0.83, 0.7222, 0.8628], ["O", 0.9978, 0.1962, 0.7626], ["O", 0.3, 0.4437, 0.7687], ["O", 0.3437, 0.1469, 0.9615], ["O", 0.2899, 0.1837, 0.904], ["O", 0.4969, 0.5428, 0.9619], ["O", 0.0089, 0.3008, 0.7007], ["Sm", 0.853, 0.7953, 0.9339], ["O", 0.3157, 0.7622, 0.9053], ["Sm", 0.9937, 0.6817, 0.8826], ["O", 0.0403, 0.8663, 0.7983], ["Sm", 0.8321, 0.7015, 0.816], ["O", 0.1831, 0.8526, 0.649], ["O", 0.786, 0.9191, 0.8223], ["Sm", 0.0753, 0.4223, 0.942], ["O", 0.4601, 0.0043, 0.6516], ["O", 0.9407, 0.4913, 0.9641], ["O", 0.4985, 0.9685, 0.9549], ["O", 0.9957, 0.497, 0.6537], ["O", 0.5983, 0.7803, 0.7153], ["Si", 0.5299, 0.5521, 0.8884], ["Sm", 0.7188, 0.0548, 0.9312], ["O", 0.7049, 0.4655, 0.6943], ["Sm", 0.2172, 0.2005, 0.6826], ["O", 0.9931, 0.618, 0.8341], ["Sm", 0.3565, 0.0898, 0.7377], ["O", 0.0295, 0.0275, 0.6532], ["O", 0.9737, 0.2493, 0.9051], ["O", 0.2097, 0.1052, 0.7764], ["O", 0.5427, 0.1226, 0.768], ["O", 0.1617, 0.8606, 0.7424], ["O", 0.7268, 0.929, 0.7679], ["O", 0.6641, 0.3618, 0.958], ["Si", 0.9778, 0.3439, 0.8777], ["O", 0.2904, 0.2568, 0.7305], ["Sm", 0.5021, 0.7153, 0.7579], ["Sm", 0.7318, 0.8596, 0.8693], ["O", 0.8311, 0.1816, 0.6499], ["O", 0.396, 0.8779, 0.7254], ["O", 0.832, 0.3129, 0.8648]]}, "definitions": "The barrier for holes is the channel's valence edge less the insulator's, and that for electrons is the insulator's conduction edge less the channel's. By our own rule, the glass's valence edge passes over one filled level for every 20 anions, which in oxides usually puts it 0.2 to 0.7 eV under the highest, and with nitrogen can put it further. Its conduction edge passes over up to as many empty levels that are spread over fewer than ten atoms.", "run_times": ["r²SCAN and HSE06 on the channel's crystal in our DFT code (4 atoms): 11 s on 16 vCPUs (Intel Xeon).", "melt, quench and vibrations of the glass with PET-MAD, 6 runs (98 atoms): 965 to 2,039 s each on 4 vCPUs (AMD EPYC, Intel Xeon).", "r²SCAN relaxation of the glass in our DFT code, 6 runs (98 atoms): 148 to 1,023 s each on 16 vCPUs (Intel Xeon).", "levels of the glass in our DFT code, once with HSE06 and twice with dielectric-dependent PBE0, 6 runs (98 atoms): 251 to 638 s each on 16 vCPUs (Intel Xeon).", "melt and quench of the insulator on the channel with PET-MAD, 10 runs (283 atoms): 1,147 to 3,467 s each on 16 vCPUs (AMD EPYC).", "r²SCAN relaxation of the stack in our DFT code, 10 runs (373 atoms): 385 to 1,475 s each on 16 vCPUs (AMD EPYC, Intel Xeon)."]}